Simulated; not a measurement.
{"formula": "Fe2Ni9Zn", "space_group": "P4/mmm", "property": "optical response and colour of a metal", "method": {"name": "r²SCAN", "program": "dft", "known_error": "In our tests on 21 metals, its reflectance near 633 nm missed the measured one by 4 percentage points in the median, but by 19 to 28 in copper, TiN and AuAl₂, and in an earlier test by 38 in VN."}, "notes": ["The spectrum is that of independent particles, without local fields or spin–orbit coupling. The free electrons' damping isn't calculated, but taken as 0.1 eV. The transitions between bands are smeared by 0.1 eV, and their lifetimes, which would smooth peaks and dips, are left out.", "A reflectance is a flat surface's at normal incidence, and the colour is that of its mirror reflection in daylight. They and ε are means over polarisations. The film is free-standing and has that mean ε, and the sunlight is AM1.5G. The sphere is far smaller than the wavelength, and a value for a range is a mean over photon energy.", "These are the figures of the magnetic order that is given, and can change much with that order. The plasma energy and colour can be far off if the moments are false.", "The lowest plasmon is taken as the first energy at which ε₁ rises through zero with an ε₂ under 2, or under 5 if that zero is sharp. The strongest peak of energy loss can lie far higher. Over 8 eV ε₁ often grazes zero, so the plasmon can be many eV wide, and another zero could have counted. Its energy hasn't been tested against measurement.", "The remaining notes are on the crystal's structure and ground state.", "r²SCAN can give a metal moments that are too large, or that the real one lacks, and can choose the wrong order."], "values": {"unscreened_plasma_energy_of_free_electrons_eV": 5.75, "least_unscreened_plasma_energy_over_polarisations_eV": 5.65, "polarisation_of_plasmon_and_onset": "none, as they are those of the mean ε", "lowest_plasmon_eV": 11.29, "interband_onset_eV": null, "reflectance_percent": {"450 nm": 65, "550 nm": 69, "633 nm": 70, "650 nm": 70}, "permittivity_at_633_nm": {"ε1": -15, "ε2": 31}, "interband_ε2": {"0.5 eV": 33, "0.75 eV": 35, "1 eV": 35, "1.25 eV": 36, "1.5 eV": 44, "2 eV": 29, "3 eV": 13, "5 eV": 5.0}, "plasmonic_quality_−ε1/ε2_at_633_nm": 0.49, "colour_CIELAB": {"L*": 87, "a*": -1, "b*": 3, "C*": 4}, "sunlight_absorbed_by_an_opaque_piece_percent": 31, "daylight_through_a_10_nm_film_percent": 16, "width_of_hyperbolic_range_eV": 0.0, "absorption_of_a_small_sphere_in_water_um2_per_um3": {"400 to 700 nm": 13, "700 to 1350 nm": 3.5}, "mean_interband_ε2_from_800_to_2500_nm": 36}, "structure": {"cell": {"a": 3.524, "c": 10.518}, "sites": [["Fe", "2g", 0, 0, 0.3318], ["Ni", "1c", 0.5, 0.5, 0], ["Ni", "2e", 0, 0.5, 0.5], ["Ni", "2h", 0.5, 0.5, 0.3348], ["Ni", "4i", 0, 0.5, 0.1698], ["Zn", "1a", 0, 0, 0]], "relaxed_in": "r²SCAN", "starting_structure": "a calculated one from the Alexandria database"}, "ground_state": {"method": "r²SCAN", "program": "dft", "energy_above_hull_meV_per_atom": 0, "magnetic_order": "ferromagnetic"}, "notes_on_the_results": {"notes": ["The free electrons' plasma energy is 5.75 eV (5.8 across c and 5.7 along c). The mean ε₁ first rises through zero at 1.30 eV, but with an ε₂ of 38 that is too damped to count as a plasmon. The lowest zero that is sharp, or has little loss, is the plasmon at 11.29 eV.", "Up to 8 eV, the mean ε₂ of the transitions between bands has a local peak of 44 at 1.6 eV. It is already over 1 at 0.3 eV, the lowest energy that is looked at, so no onset is given. A clear window, in which it stays under 1 just above the plasmon, is looked for only where the plasmon lies under 5 eV.", "The absorption of a small sphere of it in water has no strong, clear peak between 0.5 and 5 eV, but rises to 100 μm² per μm³ by 5 eV. The sphere's plasmon needs ε₁ near −3.5 and a small ε₂.", "From 1.44 eV to 1.52 eV, ε₁ is negative for one polarisation and positive for another, and that is the widest of several such stretches. But to count as hyperbolic it has to be larger in size than ε₂ in both, and no such range is 0.05 eV wide. Within that stretch it comes nearest at 1.49 eV, where ε is −1.9 + 45i across c and 1.4 + 44i along c."]}, "run_times": {"this_property": ["r²SCAN single point with independent-particle optics (12 atoms, 726 k-points, 363-point k-mesh for the optics, 211 bands, k·p interpolation between the k-points, spin-polarised): 2.0 min on 16 vCPUs (AMD EPYC)."]}}